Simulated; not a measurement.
{"formula": "ZnAs2", "space_group": "P2_1/c", "property": "relaxed structure and ground state", "method": {"name": "r²SCAN0", "program": "dft", "in_general": "The crystal is relaxed with density functional theory in a plane-wave PAW code, using r²SCAN0, a hybrid of r²SCAN with a quarter of exact exchange, with spin. DFT starts from a learned potential's guess (PET-MAD or PET-OMat) where that lies near the starting structure, and from the starting structure too where the guess goes far. A few collinear magnetic orders are tried wherever a moment survives, and the relaxation keeps the starting symmetry unless such an order lowers it. All this is at 0 K, for perfectly ordered crystals, without zero-point energy, spin–orbit coupling, a Hubbard U or long-range dispersion forces. Here r²SCAN relaxes each crystal first and searches its magnetic orders. r²SCAN0 then relaxes it again on a coarser k-mesh, and its energy is corrected to the usual mesh by the change that r²SCAN shows between the two. In HSE06, where we tested it, that leaves an error of about 2 meV per atom in an insulator, and up to 20 in a metal. Where both functionals give a crystal no moments and a gap of over 0.15 eV, and r²SCAN shows that the coarser mesh displaces its structure, that is corrected in the same way.", "caveats": ["r²SCAN0 is meant for wide gaps. In our tests, those that it put under 5 eV were 0.8 eV too wide on average."]}, "structure": {"cell": {"a": 9.251, "b": 7.687, "c": 7.993, "beta": 102.47}, "sites": [["Zn", "4e", 0.0819, 0.249, 0.3942], ["Zn", "4e", 0.3893, 0.5996, 0.2236], ["As", "4e", 0.0684, 0.7434, 0.8931], ["As", "4e", 0.237, 0.5146, 0.4344], ["As", "4e", 0.2436, 0.5094, 0.9349], ["As", "4e", 0.3833, 0.5761, 0.7187]], "relaxed_in": "r²SCAN0", "starting_structure": "a measured one from the Crystallography Open Database", "before_relaxation": {"space_group": "P2_1/c", "cell": {"a": 9.287, "b": 7.691, "c": 8.01, "beta": 102.28}, "sites": [["Zn", "4e", 0.0809, 0.2479, 0.3957], ["Zn", "4e", 0.3925, 0.5963, 0.2207], ["As", "4e", 0.0691, 0.7468, 0.8919], ["As", "4e", 0.2401, 0.513, 0.4345], ["As", "4e", 0.2414, 0.5082, 0.9368], ["As", "4e", 0.3803, 0.5776, 0.7226]]}}, "values": {"volume_Å3_per_atom": 23.12, "density_g_per_cm3": 5.15, "formation_energy_eV_per_atom": -0.276, "band_gap_eV": 1.68, "least_direct_gap_eV": 1.68, "magnetic_order": "none"}, "measured": ["Measured at an unlisted temperature: a = 9.287 Å, b = 7.691 Å, c = 8.010 Å and β = 102.28° (Fleet, Acta Crystallographica B 30, 122, 1974; COD 2106677). The relaxed volume is 0.7% smaller. In the measured cell, the relaxed fractional coordinates put every atom within 0.05 Å of its measured place."], "notes_on_the_results": {"notes": ["Relaxed ZnAs₂: space group P2_1/c, 24 atoms in the primitive cell, 23.12 Å³ per atom, 5.15 g/cm³", "Neighbours: Zn1 has 4 As (2 at 2.42, 1 at 2.47 and 1 at 2.48 Å) [ZnAs₄ tetrahedron]. Zn2 has 4 As (1 at 2.46, 1 at 2.49 and 2 at 2.51 Å) [ZnAs₄ tetrahedron, angles 105 to 125°]. As1 has 2 As at 2.40 Å and 2 Zn at 2.42 Å. As2 has 2 As at 2.40 and 2.43 Å and 2 Zn at 2.48 and 2.51 Å. As3 has 2 As at 2.40 and 2.43 Å and 2 Zn at 2.47 and 2.51 Å. As4 has 2 As at 2.43 Å and 2 Zn at 2.46 and 2.49 Å. The shortest Zn–Zn distance is 4.00 Å.", "Formation energy: −0.276 eV per atom, from hcp Zn (space group P6_3/mmc) and grey As (space group R-3m).", "Magnetism: no moments.", "r²SCAN had relaxed the crystal to 23.25 Å³ per atom.", "Band gap (r²SCAN0): 1.68 eV, direct, at Γ. On this structure r²SCAN's gap is 0.53 eV, and direct. r²SCAN0 is meant for wide gaps. In our tests, those that it put under 5 eV were 0.8 eV too wide on average."]}, "run_times": {"this_calculation": ["The learned potential PET-MAD, first guess at the structure, which DFT may not use (24 atoms): 23 s on 4 vCPUs (AMD EPYC).", "r²SCAN single point, 4 runs (24 atoms): from 13 s (72 k-points) to 24 s (96 k-points) on 16 vCPUs (AMD EPYC), summing to 74 s.", "r²SCAN single point (24 atoms, 18 k-points): 13 s on 4 vCPUs (AMD EPYC).", "r²SCAN relaxation (24 atoms, 36 k-points, 5 steps): 23 s on 16 vCPUs (AMD EPYC).", "r²SCAN0 relaxation (24 atoms, 18 k-points, 5 steps): 4.7 min on 16 vCPUs (Intel Xeon).", "r²SCAN single point with band energies, 2 runs (24 atoms, 40 k-points): 10 s (bands at 5 k-points) and 45 s (bands at 99 k-points) on 16 vCPUs.", "r²SCAN0 single point (24 atoms, 30 k-points): 31 s on 32 vCPUs (AMD EPYC).", "r²SCAN0 single point with band energies (24 atoms, 30 k-points, bands at 2 k-points): 60 s on 32 vCPUs (AMD EPYC).", "Together these used 2.8 vCPU-hours."]}}